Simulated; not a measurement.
{"formula": "La2IrPdP2", "space_group": "P-6m2", "property": "plasma frequency and Fermi velocity", "method": {"name": "r²SCAN", "program": "The DFT code and BoltzTraP2 26.3.1", "known_error": "In our tests on 28 metals, its plasma frequencies missed the measured ones by 13% in the median and were mostly too high, most of all in the magnets Fe and FeSn, at 1.7 and 2.6 times the measured."}, "notes": ["BoltzTraP2 interpolated the bands from 150 irreducible k-points. The sums over the Fermi surface are at 300 K, without spin–orbit coupling. The plasma frequency is Drude's, unscreened. All electrons are taken to have one mean free path λ, which isn't calculated. Correlations that make electrons heavier are left out."], "values": {"plasma_frequency_eV": 3.43, "rms_fermi_velocity_1e5_m_per_s": 5.3, "resistivity_times_mean_free_path_1e-16_ohm_m2": 24.4, "lowest_plasma_frequency_eV": 1.16, "highest_plasma_frequency_eV": 4.12, "resistivity_times_mean_free_path_along_best_axis_1e-16_ohm_m2": 17.2, "resistivity_times_mean_free_path_along_worst_axis_1e-16_ohm_m2": 161}, "structure": {"cell": {"a": 4.175, "c": 8.342}, "sites": [["La", "2g", 0, 0, 0.2445], ["Ir", "1c", "1/3", "2/3", 0], ["Pd", "1f", "2/3", "1/3", 0.5], ["P", "1d", "1/3", "2/3", 0.5], ["P", "1e", "2/3", "1/3", 0]], "relaxed_in": "r²SCAN", "starting_structure": "a calculated one from the Open Quantum Materials Database"}, "ground_state": {"method": "r²SCAN", "program": "dft", "energy_above_hull_meV_per_atom": 34, "magnetic_order": "none"}, "notes_on_the_results": {"notes": ["The plasma frequency is 4.12 eV in the ab plane and 1.16 along c, with a root mean square of 3.43. On their own k-mesh, these sums have 0.34 states per eV and atom at the Fermi level.", "The resistivity times λ is 17.2 × 10⁻¹⁶ Ω m² in the ab plane and 161 along c, with a harmonic mean of 24.4."]}, "run_times": {"this_property": ["r²SCAN single point with band energies, 2 runs (6 atoms, 500 k-points): 15 s (bands at 64 k-points) and 17 s (bands at 150 k-points) on 4 vCPUs (AMD EPYC).", "r²SCAN single point with band energies (6 atoms, 500 k-points, bands at 320 k-points): 9 s on 16 vCPUs (AMD EPYC).", "BoltzTraP2, band interpolation and Boltzmann transport, 2 runs (6 atoms, 5 bands): 6 s (64 irreducible k-points) and 6 s (150 irreducible k-points) on 4 vCPUs (AMD EPYC).", "Together these used 5.3 vCPU-minutes."]}}